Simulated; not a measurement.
{"formula": "MnRuIr6", "space_group": "P-6m2", "property": "Bader charges", "method": {"name": "r²SCAN, with Bader's analysis of the density", "program": "our DFT code", "known_error": "In our tests on over 100 crystals, our DFT code's and VASP's mean charges of an element differed by 0.01 e in the median, and by about 0.3 e at most, in perchlorates, where our DFT code's match a calculation with all the electrons."}, "notes": ["A Bader charge is not an oxidation state: in a salt it's usually smaller, and in an alloy it also counts how the atoms share the space.", "Our own script averages the atoms' charges, and gives any maximum of the density on a bond between two like atoms of a non-metal or metalloid to those atoms.", "Electrons between the atoms, as in an electride, count as an atom's unless the density has a maximum there.", "The values leave out spin–orbit coupling.", "The remaining notes are on the crystal's structure and ground state.", "r²SCAN can give a metal moments that are too large, or that the real one lacks, and can choose the wrong order."], "caution": "The crystal's structure or ground state is in some doubt; see the notes after the results.", "structure": {"cell": {"a": 5.45, "c": 4.354}, "sites": [["Mn", "1a", 0, 0, 0], ["Ru", "1d", "1/3", "2/3", 0.5], ["Ir", "3j", 0.4979, 0.5021, 0], ["Ir", "3k", 0.8332, 0.1668, 0.5]], "relaxed_in": "r²SCAN", "starting_structure": "a calculated one from the Open Quantum Materials Database"}, "values": {"mean_charges_e": {"Mn": 1.01, "Ru": 0.37, "Ir": -0.23}, "mean_basin_volumes_Å3": {"Mn": 9.0, "Ru": 12.4, "Ir": 15.1}}, "ground_state": {"method": "r²SCAN", "program": "our DFT code", "energy_above_hull_meV_per_atom": 19, "magnetic_order": "antiferromagnetic"}, "notes_on_the_results": {"notes": ["The remaining notes are on the crystal's structure and ground state.", "A non-collinear magnetic order, of which none was calculated, is likely to be lower."]}, "run_times": {"this_property": ["Our DFT code, r²SCAN single point with Bader charges (16 atoms, 392 k-points, spin-polarised): 48 s on 16 vCPUs (AMD EPYC)."]}}